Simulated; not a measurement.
{"film": "amorphous In–Ga–Zn oxide (In:Ga:Zn = 1:2:1)", "defect": "one H in an oxygen vacancy", "method": "Plane-wave PAW DFT in VASP 6.6.1, with the potentials In_d, Ga_d_GW, Zn, O and H, at 450 eV, in a periodic amorphous cell of about 72 metal atoms, made self-consistent at the one k-point (¼, ¼, ¼). Each run begins with a rough one in PBEsol, which in a charged cell gives a BRMIX warning, as it starts from neutral atoms. Every run is a single point at a structure that r²SCAN relaxed in our DFT code, in a cell that a learned potential had quenched. A defect's structure is a minimum from a search about one site. It needn't be the lowest there, nor its charge the stable one. The cell has one defect for about 100 O, and a uniform background cancels any charge. Its O are matched to the perfect film's by the least movement, which also names any vacant site, and a distance from the defect is from the nearest of that site and its H. r²SCAN and LAK are meta-GGAs, and HSE06 is a screened hybrid. A quadrupole coupling, as NMR sees it, is C_Q = eQV_zz/h, where V_zz is the largest principal value in size of the electric field gradient at the nucleus, with the atoms at rest and no spin. η is that tensor's asymmetry, from 0 to 1, and near 1 the sign of C_Q means little. Q is 2.85783 for ²H, −25.58 for ¹⁷O, 772 for ¹¹⁵In, 107 for ⁷¹Ga and 122 for ⁶⁷Zn, in mb (Pyykkö, Mol. Phys. 116, 1328, 2018), the last good to 8%. The cores are frozen, so their polarisation is left out. The atoms described are any H, any hydroxyl's O, the nearest metal to any H on metal and, where electrons are trapped, the nearby metal or pair of metals whose spheres gain most s electrons in r²SCAN. Beside an H, those must also match the metals that hold the electrons in our DFT code. If that leaves no O or no metal, the most changed one is added, which is that within 4 Å whose 1s level the defect moves most, up or down. In, Ga and Zn count as bonded to O within 2.65, 2.35 and 2.5 Å, and to H within 2.45, 2.2 and 2.25, and H to O within 1.3.", "film's_making": "The film is modelled by 8 cubic, periodic and stoichiometric cells of 171 atoms, with no surface and no hydrogen of their own. A learned potential cooled each from a melt, at 10 K/ps from 1,900 to 700 K, at no pressure. r²SCAN relaxed the cells to zero pressure, though a cube keeps a shear stress of about 1 GPa, and aged them: it put a vacancy (neutral, and +2) or a proton at each O, or a hydride beside each metal atom, relaxed, undid that and relaxed again, and kept any form that was over 0.04 eV lower with no O–O or metal–metal bond. A wider search can still find lower ones. A sputtered or ALD film isn't made so, and its structure may differ.", "known_errors": "Against PySCF's r²SCAN with all electrons in 11 small molecules, the gradients at In, Ga and Zn were on average 10 to 12% too small with the usual potentials, and 2 to 4% with semicore ones, which free the next s and p shells. With either they were about 4% too small at O, and 3% too large at H. In four cells of amorphous InGaZnO₄, semicore potentials raised In's by 10%, Ga's by 9% and Zn's by 4%. No value here is corrected for that. In five defects' cells with the usual potentials, a cutoff of 600 eV or four k-points moved an element's in r²SCAN by under 1% on average. No larger cell was tried, and no second code has repeated a film.", "lab_check": "Against seven measured couplings of Zn, Ga and O in crystalline oxides and hydroxides, r²SCAN's median miss was 20%, which misses our bar of 15%, LAK's 20% and HSE06's 18%. r²SCAN's were 20 to 26% too small at three Ga, 43% at the one Zn, and up to 17% too large at three O. With semicore potentials, which we tried afterwards, its median miss was 18%. We found none at In or H, or in a film.", "series": "Quadrupole couplings: single H atoms in oxygen vacancies in amorphous In–Ga–Zn oxide (In:Ga:Zn = 1:2:1)", "cell": {"name": "cell 2, site 98", "atoms_with_no_defect": "In18 Ga36 Zn18 O99", "side_Å": 12.88, "film's_density_g/cm³": 5.66}, "charge": "+1", "hydrogen_is": "H on metal", "metals_about_the_vacant_site_in_the_perfect_film": "InGaZn", "atoms_within_4_Å_of_the_defect_or_described_below,_by_their_numbers_in_this_cell,_xyz_in_Å": "the vacant site: -0.01 0.55 -0.56; H 170: 0.00 0.00 0.00; Ga 20: -1.56 -0.40 -0.38; In 15: 1.32 -1.02 -0.98; O 95: 1.47 0.76 -2.25; O 144: -1.52 -0.31 -2.21; O 87: 1.26 1.41 1.66; Zn 67: -0.23 1.20 -3.00; O 99: -0.87 2.96 0.20; O 163: -1.64 -2.16 0.22; O 111: 1.18 -2.46 0.68; Ga 49: 0.91 2.95 0.62; O 82: -2.80 0.82 0.22; O 145: -0.89 -0.93 2.70; Ga 41: -0.45 -2.52 1.73; Zn 69: -1.66 3.33 -1.50; O 106: 0.60 -2.18 -2.51; O 140: 1.95 3.48 -0.82; Zn 54: 2.46 2.41 -2.30; O 158: -1.83 2.24 -3.19; Zn 55: -2.22 2.42 1.59; O 153: 3.39 -1.31 -0.95; Ga 44: -0.93 -1.65 -3.52; Ga 40: 2.98 0.91 2.17; O 81: 0.08 -0.20 -4.40", "nuclei": [{"nucleus": "²H of atom 170", "is": "an H on metal", "neighbours_(and_how_many_O_each_metal_has)": "Ga at 1.66 Å (3 O), In at 1.93 Å (4 O); nearest O at 2.51 and 2.70 Å", "C_Q_MHz": {"r²SCAN": 0.058, "LAK": 0.06, "HSE06": 0.06}, "η": {"r²SCAN": 0.4, "LAK": 0.4, "HSE06": 0.4}}, {"nucleus": "¹⁷O of atom 95", "is": "the most changed O within 4 Å", "neighbours_(and_how_many_O_each_metal_has)": "Zn at 1.91 Å (4 O), Zn at 1.92 Å (4 O), In at 2.19 Å (4 O), Zn at 2.25 Å (4 O)", "from_the_defect_Å": 2.25, "in_the_perfect_film": "Zn at 1.94 Å (4 O), Zn at 1.96 Å (5 O), Zn at 1.96 Å (4 O), In at 2.37 Å (5 O)", "moved_from_there_Å": 0.38, "in_the_perfect_film_in_r²SCAN": {"C_Q_MHz": -2.97, "η": 0.41}, "C_Q_MHz": {"r²SCAN": -3.4, "LAK": -3.23, "HSE06": -3.54}, "η": {"r²SCAN": 0.83, "LAK": 0.81, "HSE06": 0.83}}, {"nucleus": "⁷¹Ga of atom 20", "is": "the nearest metal to an H on metal", "neighbours": "O at 1.84, 1.84 and 1.86 Å; H at 1.66 Å; nearest metal In at 3.01 Å", "from_the_defect_Å": 1.66, "in_the_perfect_film": "O at 1.82, 1.83, 1.86 and 1.87 Å; nearest metal Zn at 2.88 Å", "moved_from_there_Å": 0.2, "in_the_perfect_film_in_r²SCAN": {"C_Q_MHz": -12.8, "η": 0.78}, "C_Q_MHz": {"r²SCAN": 13.3, "LAK": 13.2, "HSE06": 14.2}, "η": {"r²SCAN": 0.58, "LAK": 0.59, "HSE06": 0.57}}], "other_atoms_within_4_Å": {"columns": "the atom (and its neighbours), its distance from the defect in Å, C_Q in MHz in the perfect film in r²SCAN, the same here in r²SCAN, LAK and HSE06, and η here in r²SCAN", "rows": ["In 15 (4 O and 1 H, was 5 O) 1.93 -246 43 42 43 0.50", "O 144 (Ga2Zn2) 2.39 3.09 -3.19 -3.03 -3.33 0.35", "O 87 (InGa2) 2.51 4.82 4.48 4.32 4.53 0.71", "Zn 67 (4 O, was 5 O) 2.53 -22.8 -29.2 -29.6 -30.8 0.64", "O 99 (GaZn2) 2.68 5.16 5.48 5.12 5.63 0.51", "O 163 (Ga2Zn) 2.72 -4.05 -2.79 -2.71 -2.89 0.93", "O 111 (In2GaZn) 2.81 -1.93 -2.09 -2.02 -2.17 0.19", "Ga 49 (4 O) 2.83 25.3 20.7 20.6 21.5 0.37", "O 82 (Ga2Zn) 2.91 4.38 5.13 4.78 5.37 0.63", "O 145 (Ga3) 2.99 4.27 4.24 3.96 4.42 0.42", "Ga 41 (5 O) 3.09 7.6 8.2 8.3 8.4 0.12", "Zn 69 (4 O) 3.37 -18.3 -21.7 -22.1 -22.7 0.74", "O 106 (InGaZn) 3.38 5.07 4.95 4.56 5.21 0.41", "O 140 (Ga2Zn) 3.54 5.30 5.11 4.73 5.33 0.51", "Zn 54 (4 O) 3.55 28.5 28.8 29.4 29.3 0.33", "O 158 (GaZn3) 3.62 -3.95 -3.65 -3.53 -3.73 0.66", "Zn 55 (5 O, was 4 O) 3.62 19.5 -11.9 -12.2 -12.3 0.45", "O 153 (In2Ga) 3.76 5.43 5.55 5.17 5.78 0.07", "Ga 44 (6 O, was 5 O) 3.80 -4.9 4.4 4.4 4.5 0.57", "Ga 40 (5 O) 3.80 -29.6 -29.9 -30.0 -31.1 0.49", "O 81 (InGaZn2) 3.91 -2.18 1.40 1.30 1.47 0.64"]}, "run_times": ["r²SCAN ground state, with core levels and field gradients, in VASP, 2 runs (171 atoms): 719 to 745 s each on 16 vCPUs (AMD EPYC).", "LAK ground state, with core levels and field gradients, in VASP (171 atoms): 1,036 s on 16 vCPUs (Intel Xeon).", "HSE06 ground state, with core levels and field gradients, in VASP (171 atoms): 2,461 s on 16 vCPUs (Intel Xeon)."]}